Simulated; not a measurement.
{"material": "amorphous SiO₂/largely crystalline HfO₂ with an oxide layer of 50% Gd and 50% Sc, at 3.6×10¹⁴ cations/cm²", "family": "thinner and thicker dipole layers between amorphous silica and largely crystalline hafnia", "design": {"dopant": "Gd", "codopant": "Sc", "share": 50, "cations": 4}, "added_cations_1e14_per_cm2": {"Gd": 1.81, "Sc": 1.81}, "method": "Learned potentials made this structure. NEP89 quenched the two films, and PET-MAD relaxed them, and then, with every mass set to 25 u, melted the middle of the stack at 5000 K, held it at 3200 K for 4.5 ps, cooled it to 1400 K in 9 ps and then to 100 K, and relaxed it. r²SCAN in VASP at 420 eV (PAW, Γ point, dipole correction) then relaxed it for up to 12 steps, towards 0.12 eV/Å. Atoms tagged 0 stayed where the potentials put them, and those tagged 2 moved as one body. A threshold shift is the vacuum step of a blank, which is the same stack with a layer of HfO₂, less this stack's. The learned potential is poor for open 4f shells, so it melted Y in place of Gd, and only the DFT relaxation tells the two apart. There Gd is trivalent, with its 4f electrons held in the core, so their levels are left out of the gap. Our DFT code has no PAW file of Eu, Gd or Yb with 4f in the core, so VASP calculated these cells. The undoped ones are our DFT code's. The blank's layer has as many cations as this one. What HSE06 adds to the blank is taken from a blank with eight. No cell was tested for whether bonds still join the silica to the hafnia.", "check_against_measurements": "At this dose the method failed its check. With La, Al and Y, mean shifts from the blank were 0.165 V off, where predicting no shift gives 0.166, though the three came out in the measured order. From the stack with no layer, which wasn't the check's zero, they were 0.05 V off. The measured values were interpolated or scaled from other doses, and the other elements and quantities are unchecked at this one. Measured with Gd alone, in other stacks: about −0.35 V from a cap of unknown dose, though +0.11 V without the gate's silicon overlayer (Caraveo-Frescas et al., Applied Physics Letters, 2012). Measured with Sc alone, in other stacks: −0.05 V for a whole film of its oxide, with fixed charge taken out (Adachi et al., ECS Transactions 11(4), 157, 2007).", "limits": "There is no silicon channel, gate metal or fixed charge, and the layer was put at the interface by hand. The potentials have no explicit long-range electrostatics. PET-MAD's energies favour large dipoles more than r²SCAN's do, so it probably exaggerates differences between layers. The slab's free faces can set its gap. The melt's height is fixed by an assumed volume for each oxide, which the added thickness mostly repeats.", "note": "This is one small glass. Its step scatters from glass to glass by 0.6 to 1.2 V, depending on the layer, so only the mean of many is a prediction. A state's shares are of its weight inside VASP's PAW spheres, and another division would give other shares.", "zero_of_the_shifts": "The blank only adds HfO₂ to HfO₂, which should shift nothing, yet its vacuum step lies 0.21 ± 0.05 V from that of the stack with no layer, for an unknown cause. So the zero of these shifts is unsure by about that much, and those from the blank were mostly more negative than the measured ones. This layer's mean shift is negative from the blank and positive from the stack with no layer, so the calculation doesn't show which way it moves a threshold.", "threshold_shift_of_all_cells_V": {"mean": -0.132, "standard_error": 0.083, "cells": 128, "mean_from_the_stack_with_no_layer": 0.081}, "r2SCAN": {"vacuum_step_hafnia_less_silica_eV": -2.018, "slab_gap_eV": 4.477, "highest_filled_state_shares": {"O": 0.93, "Si": 0.0, "Hf": 0.06, "Gd": 0.0, "Sc": 0.0}, "lowest_empty_state_shares": {"O": 0.14, "Si": 0.0, "Hf": 0.86, "Gd": 0.0, "Sc": 0.0}, "threshold_shift_V": 0.285, "largest_force_left_eV_per_angstrom": 0.281, "dopants": {"Gd": {"effective_coordination_number": 4.9, "oxygen_bond_angstrom": 2.254, "share_of_its_oxygens_on_Si": 0.3, "share_of_its_oxygens_on_Hf": 0.7}, "Sc": {"effective_coordination_number": 4.3, "oxygen_bond_angstrom": 2.031, "share_of_its_oxygens_on_Si": 0.6, "share_of_its_oxygens_on_Hf": 0.5}}, "Si_O_Si_bridges": 45, "oxygens_on_one_Si": 7, "O_O_bonds": 0}, "structure_from_the_learned_potentials": {"cell_angstrom": [10.5, 10.5, 28.0], "elements": "O O O O Si O O Si Si Si O O Si O O O O Si Si O O O O O Si Si O Si O O O O O Si Si Si O Si Si Si Si O O O O O O Si O O O O O O O O O O Si Si Si O O Si O O Si O O O Si O O O O O Hf O O Hf O O O O Hf O O O O O O O Hf O Hf O Hf O O Hf O O Hf Hf Hf Hf O Hf Hf O O Hf O O Hf O O O O O O Hf Hf O Hf O O O O O Hf Hf Hf O O Hf O Hf O O Hf O O O Gd Sc O O O Sc O O O Gd", "tags": "1011010000011000100100010110010101111111100011011001010111101110100100012111122221221221111122111222111211122112121221212111211212122222122112221111111111", "positions_angstrom": [[1.608, 6.293, 10.878], [8.428, 9.501, 7.506], [1.387, 2.555, 9.569], [1.603, 5.846, 13.687], [6.46, 1.243, 6.03], [8.38, 6.106, 16.976], [7.334, 5.438, 5.747], [0.918, 10.482, 6.544], [5.293, 10.36, 8.274], [8.407, 6.592, 6.205], [3.147, 2.494, 6.113], [8.169, 6.89, 11.701], [6.955, 7.882, 11.299], [2.041, 4.934, 6.083], [6.105, 4.55, 7.996], [6.341, 0.931, 7.622], [5.344, 10.486, 9.867], [0.314, 2.493, 8.356], [7.405, 8.448, 8.202], [1.895, 9.776, 10.281], [0.814, 1.424, 7.266], [8.409, 8.034, 5.374], [5.873, 8.886, 7.813], [4.593, 5.322, 10.064], [0.693, 5.272, 6.95], [5.472, 10.496, 11.483], [5.74, 1.543, 12.072], [3.574, 0.929, 6.158], [9.287, 2.164, 8.75], [5.504, 2.899, 9.873], [3.861, 0.274, 7.634], [4.009, 10.024, 11.987], [2.281, 0.068, 5.646], [0.571, 9.469, 9.376], [1.994, 5.404, 12.154], [8.769, 5.376, 11.36], [5.603, 4.019, 12.212], [0.509, 6.468, 9.668], [9.188, 1.44, 10.216], [8.565, 2.676, 15.195], [2.411, 10.253, 11.773], [7.872, 6.982, 7.697], [10.147, 10.115, 5.595], [5.003, 0.852, 5.36], [6.553, 9.337, 11.965], [0.018, 7.997, 9.714], [0.218, 3.897, 7.615], [6.585, 2.858, 11.129], [2.188, 1.374, 11.822], [9.927, 5.966, 6.18], [1.153, 6.205, 8.178], [5.708, 6.888, 11.719], [7.592, 0.254, 5.369], [1.664, 9.545, 12.992], [3.555, 4.084, 8.123], [7.683, 1.626, 10.717], [3.626, 5.608, 12.453], [7.702, 4.173, 11.019], [1.219, 2.48, 11.186], [6.264, 4.364, 6.365], [5.017, 5.435, 11.598], [9.875, 10.477, 9.897], [9.749, 5.513, 10.037], [4.898, 4.13, 9.037], [9.658, 5.134, 12.668], [6.743, 2.852, 5.915], [3.355, 4.049, 6.498], [1.696, 3.853, 11.884], [0.94, 9.397, 7.748], [4.732, 4.597, 5.809], [8.635, 9.6, 5.897], [7.337, 8.33, 9.797], [4.571, 9.545, 20.825], [8.425, 9.418, 16.974], [0.67, 4.331, 18.826], [3.197, 4.276, 19.006], [7.111, 2.714, 18.571], [7.34, 0.799, 22.585], [2.042, 9.543, 20.619], [0.8, 2.545, 22.207], [7.339, 7.801, 22.596], [5.943, 4.389, 18.707], [7.339, 4.294, 22.591], [4.896, 4.299, 22.633], [4.176, 0.861, 16.843], [4.896, 7.793, 22.636], [4.575, 2.547, 20.82], [3.667, 7.841, 15.325], [2.953, 9.668, 16.866], [8.447, 4.313, 18.979], [0.149, 2.513, 17.214], [5.428, 6.177, 16.96], [6.044, 2.546, 22.214], [9.818, 9.545, 20.828], [1.799, 5.967, 18.439], [2.957, 5.591, 16.842], [4.427, 4.161, 17.324], [4.897, 0.798, 22.636], [7.29, 6.054, 20.636], [6.043, 9.545, 22.217], [5.935, 7.82, 18.776], [3.141, 0.766, 18.949], [9.666, 0.674, 17.146], [0.794, 6.046, 22.21], [1.709, 2.486, 18.552], [1.75, 9.598, 18.511], [5.54, 9.804, 17.33], [3.456, 7.796, 21.105], [6.039, 6.046, 22.217], [9.329, 1.258, 15.254], [8.096, 2.848, 16.823], [8.703, 7.797, 21.118], [0.446, 9.662, 16.749], [7.289, 9.547, 20.632], [6.985, 6.127, 18.447], [4.573, 6.048, 20.817], [10.152, 4.299, 22.638], [10.296, 7.683, 15.089], [2.093, 7.799, 22.583], [8.159, 0.838, 18.806], [9.819, 6.049, 20.824], [9.719, 4.335, 17.344], [7.172, 9.411, 18.522], [0.546, 0.693, 18.792], [3.459, 4.297, 21.102], [4.557, 1.092, 14.977], [2.981, 2.568, 16.999], [2.046, 2.548, 20.619], [3.2, 7.774, 18.828], [2.093, 4.293, 22.576], [4.462, 8.001, 17.253], [3.461, 0.796, 21.102], [8.707, 4.298, 21.116], [10.152, 0.797, 22.636], [9.822, 2.549, 20.824], [0.798, 9.543, 22.209], [0.394, 5.885, 16.81], [8.71, 0.797, 21.114], [2.092, 0.794, 22.573], [5.488, 2.196, 17.604], [9.722, 7.738, 17.064], [2.043, 6.052, 20.623], [10.15, 7.794, 22.64], [7.295, 2.552, 20.63], [3.637, 5.823, 14.765], [10.208, 5.764, 14.409], [4.713, 4.019, 15.263], [0.688, 7.778, 18.496], [10.141, 2.138, 11.367], [5.402, 2.563, 13.999], [7.316, 2.738, 14.235], [8.457, 7.792, 18.964], [9.539, 4.012, 15.213], [1.7, 8.91, 14.966]]}, "structure_after_r2SCAN": {"cell_angstrom": [10.5, 10.5, 28.0], "elements": "O O O O Si O O Si Si Si O O Si O O O O Si Si O O O O O Si Si O Si O O O O O Si Si Si O Si Si Si Si O O O O O O Si O O O O O O O O O O Si Si Si O O Si O O Si O O O Si O O O O O Hf O O Hf O O O O Hf O O O O O O O Hf O Hf O Hf O O Hf O O Hf Hf Hf Hf O Hf Hf O O Hf O O Hf O O O O O O Hf Hf O Hf O O O O O Hf Hf Hf O O Hf O Hf O O Hf O O O Gd Sc O O O Sc O O O Gd", "tags": "1011010000011000100100010110010101111111100011011001010111101110100100012111122221221221111122111222111211122112121221212111211212122222122112221111111111", "positions_angstrom": [[1.505, 6.245, 10.883], [8.428, 9.501, 7.506], [1.36, 2.556, 9.597], [1.535, 5.872, 13.695], [6.46, 1.243, 6.03], [8.071, 5.875, 16.878], [7.334, 5.438, 5.747], [0.918, 10.482, 6.544], [5.293, 10.36, 8.274], [8.407, 6.592, 6.205], [3.147, 2.494, 6.113], [8.138, 6.831, 11.706], [6.926, 7.832, 11.298], [2.041, 4.934, 6.083], [6.105, 4.55, 7.996], [6.341, 0.931, 7.622], [5.308, 10.441, 9.863], [0.314, 2.493, 8.356], [7.405, 8.448, 8.202], [1.844, 9.742, 10.266], [0.814, 1.424, 7.266], [8.409, 8.034, 5.374], [5.873, 8.886, 7.813], [4.594, 5.329, 10.05], [0.693, 5.272, 6.95], [5.398, 10.41, 11.469], [5.646, 1.462, 12.018], [3.574, 0.929, 6.158], [9.287, 2.164, 8.75], [5.457, 2.873, 9.86], [3.861, 0.274, 7.634], [3.934, 9.936, 11.966], [2.281, 0.068, 5.646], [0.523, 9.448, 9.359], [1.91, 5.379, 12.164], [8.714, 5.321, 11.31], [5.495, 3.954, 12.208], [0.444, 6.448, 9.642], [9.152, 1.421, 10.206], [8.287, 2.468, 15.096], [2.34, 10.198, 11.76], [7.872, 6.982, 7.697], [10.147, 10.115, 5.595], [5.003, 0.852, 5.36], [6.492, 9.276, 11.969], [-0.046, 7.976, 9.688], [0.218, 3.897, 7.615], [6.521, 2.811, 11.128], [2.135, 1.321, 11.845], [9.927, 5.966, 6.18], [1.153, 6.205, 8.178], [5.686, 6.829, 11.759], [7.592, 0.254, 5.369], [1.551, 9.46, 12.938], [3.555, 4.084, 8.123], [7.648, 1.613, 10.726], [3.55, 5.578, 12.406], [7.601, 4.159, 11.011], [1.18, 2.446, 11.21], [6.264, 4.364, 6.365], [4.967, 5.394, 11.592], [9.828, 10.455, 9.881], [9.67, 5.49, 9.974], [4.898, 4.13, 9.037], [9.641, 5.013, 12.582], [6.743, 2.852, 5.915], [3.355, 4.049, 6.498], [1.65, 3.809, 11.949], [0.94, 9.397, 7.748], [4.732, 4.597, 5.809], [8.635, 9.6, 5.897], [7.324, 8.302, 9.804], [4.186, 9.317, 20.693], [8.095, 9.179, 16.872], [0.331, 4.12, 18.691], [2.829, 4.042, 18.891], [6.771, 2.497, 18.44], [6.955, 0.571, 22.453], [1.657, 9.315, 20.487], [0.415, 2.318, 22.075], [6.954, 7.573, 22.465], [5.607, 4.181, 18.525], [6.954, 4.066, 22.459], [4.511, 4.071, 22.502], [3.845, 0.635, 16.748], [4.511, 7.565, 22.504], [4.19, 2.32, 20.688], [3.482, 7.734, 15.278], [2.626, 9.454, 16.79], [8.095, 4.087, 18.866], [-0.23, 2.273, 17.158], [5.145, 6.037, 16.785], [5.66, 2.318, 22.082], [9.433, 9.317, 20.696], [1.477, 5.742, 18.293], [2.681, 5.391, 16.717], [4.055, 3.885, 17.233], [4.513, 0.57, 22.504], [6.906, 5.826, 20.504], [5.658, 9.317, 22.085], [5.609, 7.6, 18.674], [2.773, 0.543, 18.846], [9.335, 0.414, 17.044], [0.41, 5.818, 22.078], [1.342, 2.253, 18.44], [1.396, 9.365, 18.396], [5.208, 9.62, 17.282], [3.072, 7.568, 20.973], [5.654, 5.819, 22.085], [9.007, 1.027, 15.183], [7.74, 2.671, 16.696], [8.319, 7.569, 20.986], [0.114, 9.422, 16.637], [6.904, 9.319, 20.5], [6.646, 5.912, 18.305], [4.189, 5.82, 20.685], [9.767, 4.072, 22.506], [9.944, 7.447, 14.981], [1.708, 7.571, 22.451], [7.814, 0.615, 18.685], [9.435, 5.821, 20.692], [9.382, 4.117, 17.245], [6.842, 9.191, 18.413], [0.192, 0.445, 18.682], [3.075, 4.069, 20.97], [4.296, 0.864, 14.907], [2.626, 2.327, 16.892], [1.661, 2.32, 20.487], [2.847, 7.55, 18.732], [1.708, 4.065, 22.444], [4.151, 7.834, 17.2], [3.077, 0.568, 20.97], [8.323, 4.07, 20.985], [9.768, 0.569, 22.504], [9.437, 2.322, 20.692], [0.413, 9.315, 22.077], [0.082, 5.651, 16.682], [8.325, 0.569, 20.982], [1.708, 0.566, 22.441], [5.118, 1.944, 17.577], [9.384, 7.516, 16.935], [1.659, 5.824, 20.491], [9.766, 7.566, 22.509], [6.91, 2.324, 20.498], [3.723, 5.722, 14.708], [10.104, 5.524, 14.388], [4.479, 3.739, 15.25], [0.353, 7.538, 18.349], [10.102, 2.102, 11.373], [5.14, 2.338, 13.918], [7.071, 2.564, 14.103], [8.109, 7.565, 18.847], [9.295, 3.773, 15.129], [1.432, 8.616, 14.836]]}, "run_times": ["melt and quench of 2 cells with the learned potential PET-MAD, 64 runs (154 atoms): 2,725 to 5,747 s each on 4 vCPUs (AMD EPYC, Intel Xeon).", "r²SCAN relaxation in VASP, 128 runs (154 atoms): 889 to 4,118 s each on 16 vCPUs (AMD EPYC, Intel Xeon).", "HSE06 single point in VASP, 4 runs (154 atoms): 1,072 to 1,148 s each on 16 vCPUs (AMD EPYC, Intel Xeon)."]}